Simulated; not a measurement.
{"material": "A free film of polar orthorhombic (Pca2₁) HfO2 with (011) faces, 8 layers of cations thick, at -3% biaxial strain, with 1 × (OH⁻ added on the polarisation's positive face and H⁺ added on its negative one) in the cell", "series": ["A free film of polar orthorhombic (Pca2₁) HfO2 with (011) faces, 8 layers of cations thick, with 1 × (OH⁻ added on the polarisation's positive face and H⁺ added on its negative one) in the cell. What changes is the strain.", "A free film of polar orthorhombic (Pca2₁) HfO2 with (011) faces, 8 layers of cations thick, at -3% biaxial strain. What changes is what cancels the polarisation's bound charge.", "A free film of a compound in the phase polar orthorhombic (Pca2₁) with (011) faces, 8 layers of cations thick, at -3% biaxial strain, with 1 × (OH⁻ added on the polarisation's positive face and H⁺ added on its negative one) in the cell. What changes is the compound."], "method": "Plane-wave PAW DFT in VASP 6.6.1, with static nuclei and a 600 eV cutoff, on a neutral periodic film of Hf16O33H2 with 14 Å of vacuum and a dipole correction. It was cut from the crystal's r²SCAN+rVV10 structure (indexed on a cell of 5.225, 5.015 and 5.038 Å at 90.0°, 90.0° and 90.0°), with a face of 5.068 × 6.895 Å at 90.0°. Energies are on a 2×1 k-mesh that is shifted off Γ. Levels are on a 2×2 one with Γ, which can miss a band's edge, and so are HSE06's energies, as differences from r²SCAN+rVV10's. One-shot HSE06 is HSE06's energy and levels on r²SCAN+rVV10's orbitals, without self-consistency. There is no vibrational energy, substrate or electrode. The learned potential PET-MAD, with an electrostatic term of ours, relaxed 792 arrangements of a face on 1 cut of the crystal, with the inside held, and then 48 whole films. It also relaxed 7 starts made from the forms that like films take at another thickness or strain, in a smaller cell or in a like compound. With steps from PET-MAD, r²SCAN+rVV10 relaxed 7 structures, and this is the lowest that keeps the phase. The others ended +0.00, +0.01, +0.01, +0.02, -0.12 and +0.19 eV from it. No larger cell was searched, and no other phase unless this film or a like one fell into it. Every atom was free, with no symmetry. The other functionals' values are single points on that structure and on its crystal's. By our own marks, a film keeps its phase if at most a twentieth of its middle layers' bonds break, as few are new, and as vectors they lie within 0.35 Å of the crystal's on average. A bond that moves by over 1.2 Å counts as broken.", "known_errors": ["We have no measured energy for this sort of ending.", "The crystals' ionisation energies in HSE06, one-shot or self-consistent, against 9 from photoemission on oxides and GaN: 7% off on average (our mark is 10%), and 3 are too large in size; the changes between them are 71% off (mark 50%), and 24 of 27 go the right way. This missed our marks.", "A search with twice the effort, from another seed, found a lower form, by over 0.02 J/m², in 3 of 34 films with an ending or moved ions that keep their phase. The largest gain was 0.09 J/m², or 8% of their mean surface energy.", "The records give the forms so found, but a film with no such start may have missed as much.", "With hydrogen on the faces, the levels depend on which of several nearly tied arrangements is lowest. In 33 of our first 94 watered films with several forms, those within 0.1 eV of each other differed by over 0.5 eV in the vacuum's step, and by up to 1.9 eV, or 30% of an ionisation energy.", "In PBEsol, Quantum ESPRESSO's energies for each area differ from VASP's by 1.1% on average, in 82 of our bare films.", "On average over the 348 of our bare HfO2 films that had both, one-shot HSE06 differs from self-consistent HSE06 by 0.3% in the energy for each area, +0.05 eV (+0.6%) in the ionisation energy and +0.13 eV (+2.5%) in the gap.", "Another code, our DFT code, with its own PAW files, puts the polar, antipolar and tetragonal crystals' r²SCAN+rVV10 energies over the monoclinic's within 2.1 meV per cation of VASP's, and within 3.5%."], "doubts": ["Some of these results are doubtful; see the notes after them."], "thickness_at_the_crystal's_density_nm": 1.46, "r²SCAN+rVV10_phase": "Of the 81 bonds that its middle has as cut, it has broken 0, and it has made 1 new. As vectors they lie 0.10 Å from the crystal's. The coordination there is 6.8. So it keeps its phase. It is only metastable, as another film that was found lies 0.12 eV a cell (7 meV per cation) lower in r²SCAN+rVV10, at the same lattice. Of the 81 bonds that that one's middle has as cut, it has broken 5, and it has made 7 new. As vectors they lie 0.48 Å from the crystal's. The coordination there is 6.6. So it has left its phase, as it was cut. Of the compound's crystals that we calculated, each turned and strained to fit, the nearest to its middle is polar orthorhombic (Pmn2₁), with the atoms a root-mean-square 0.14 Å off, and the next is tetragonal (P4₂/nmc), at 0.22 Å.", "energies": {"about": "The film's energy over that of its crystal under the same strain and the gases, for the area of its two faces, so it's their mean. The cell takes up 1 H2O, as free molecules at 0 K.", "surface_energy_J_per_m2": {"r²SCAN+rVV10": 1.433, "r²SCAN": 1.191, "PBEsol": 1.094, "LDA": 1.264, "one-shot HSE06": 1.081, "HSE06": 1.076, "spread_as_percent_of_the_main_value": 25}, "the_compound's_usual_phase": "monoclinic (P2₁/c)", "the_film's_energy_over_that_phase's_crystal_and_the_gases_meV_per_cation": {"r²SCAN+rVV10": 516.1, "r²SCAN": 478.3, "PBEsol": 434.4, "LDA": 432.6, "one-shot HSE06": 450.4, "HSE06": 449.2}, "its_own_crystal's_part_of_that_meV_per_cation": {"r²SCAN+rVV10": 125.4, "r²SCAN": 153.5, "PBEsol": 136.1, "LDA": 87.9, "one-shot HSE06": 155.6, "HSE06": 155.9}, "energy_of_the_change_from_the_bare_film_eV": {"for": "each pair of charges", "r²SCAN+rVV10": -4.661, "r²SCAN": -4.463, "PBEsol": -4.357, "LDA": -4.972, "one-shot HSE06": -4.231, "HSE06": -4.215, "methods_agree_on_the_sign": "yes"}}, "r²SCAN+rVV10_stress": {"about": "The film's stress beyond its crystal's, as the mean of its two faces. It's positive where a face would shrink, and x is along the cell's first axis.", "surface_stress_N_per_m": {"xx": 0.04, "yy": 4.83, "xy": 0.09}, "the_crystal's_own_GPa": {"xx": -14.53, "yy": -12.15, "xy": 0.01}}, "r²SCAN+rVV10_polarisation": {"the_crystal's_bound_charge_by_formal_charges": "1.04 e on each face of the cell (47 μC/cm²), positive on the bottom", "opposite_charge_of_the_moved_ions_e": 1, "cations'_mean_shift_against_the_anions_along_x_y_and_the_normal_A": {"in_the_crystal": [0.0, 0.19, -0.237], "in_the_film's_middle": [0.009, 0.213, -0.23]}, "about_that_shift": "The film's is the crystal's, plus the mean change in each middle cation's offset from the centre of the 8 anions that are its nearest in the unstrained crystal.", "that_shift_in_the_middle_along_the_crystal's_as_percent_of_it": 103}, "levels_eV": {"the_top's_vacuum_over_the_bottom's": {"r²SCAN+rVV10": -0.67, "r²SCAN": -0.69, "PBEsol": -0.57, "LDA": -0.5, "HSE06": -0.82}, "about_the_edges": "Against the vacuum beside each face. The film's own edges are its last filled and first empty levels, wherever in the film they lie. The crystal's edges are those of the bulk, placed by the mean potential at the middle layers' cations, so they leave out surface states and confinement.", "the_film's_own_edges": {"r²SCAN+rVV10": {"top": {"ionisation_energy": 6.13, "electron_affinity": 1.8}, "bottom": {"ionisation_energy": 6.81, "electron_affinity": 2.48}, "gap": 4.33}, "one-shot HSE06": {"top": {"ionisation_energy": 6.89, "electron_affinity": 1.34}, "bottom": {"ionisation_energy": 7.57, "electron_affinity": 2.02}, "gap": 5.55}, "HSE06": {"top": {"ionisation_energy": 6.76, "electron_affinity": 1.32}, "bottom": {"ionisation_energy": 7.58, "electron_affinity": 2.15}, "gap": 5.44}}, "the_crystal's_edges": {"r²SCAN+rVV10": {"top": {"ionisation_energy": 6.52, "electron_affinity": 1.57}, "bottom": {"ionisation_energy": 7.2, "electron_affinity": 2.24}, "gap": 4.95}, "one-shot HSE06": {"top": {"ionisation_energy": 7.26, "electron_affinity": 1.07}, "bottom": {"ionisation_energy": 7.94, "electron_affinity": 1.75}, "gap": 6.19}, "HSE06": {"top": {"ionisation_energy": 7.19, "electron_affinity": 1.08}, "bottom": {"ionisation_energy": 8.01, "electron_affinity": 1.9}, "gap": 6.11}}, "change_in_the_crystal's_ionisation_energy_from_the_bare_film_as_the_faces'_mean": {"r²SCAN+rVV10": -0.51, "one-shot HSE06": -0.51, "HSE06": -0.5, "methods_agree_on_the_sign": "yes"}}, "r²SCAN+rVV10_structure": {"about": "Coordinations are Hoppe's effective ones, with their weighted bond lengths. An anion's charge is Bader's, with its hydrogens'. A face's anions are those down to 1.2 Å under its outer layer of cations.", "space_group_within_0.05_A": "P1", "its_cut_leaves_two_like_faces": false, "the_crystal": {"coordination": 6.8, "bond_A": 2.11, "bader_charge_e": 2.65, "anions": ["4 O on 3 cations at 2.08 Å, -1.32 e", "4 O on 4 cations at 2.15 Å, -1.33 e"]}, "layers_of_cations_from_the_top": {"coordination": [5.4, 6.9, 6.8, 6.8, 6.7, 6.8, 6.5, 5.5], "bond_A": [2.068, 2.116, 2.11, 2.11, 2.11, 2.114, 2.098, 2.059], "bader_charge_e": [2.61, 2.66, 2.65, 2.65, 2.64, 2.65, 2.62, 2.6]}, "spacings_between_them_A": [1.695, 1.891, 1.803, 1.857, 1.785, 2.001, 1.451], "their_changes_from_the_crystal's_percent": [-7.3, 3.4, -1.4, 1.5, -2.4, 9.4, -20.7], "each_face's_anions_and_any_foreign_ones_inside": {"top": ["1 O on 2 cations at 2.04 Å, -1.30 e", "3 O on 3 cations at 2.09 Å, -1.30 e", "1 OH on 2 cations at 2.18 Å, -0.71 e"], "bottom": ["1 O on 2 cations at 1.96 Å, -1.25 e", "3 O on 3 cations at 2.07 Å, -1.28 e", "1 OH on 1 cation at 1.95 Å, -0.64 e"]}, "cell_A": [[5.068, 0.0, 0.0], [0.0, 6.895, 0.0], [0.0, 0.0, 30.2]], "fractional_positions": {"O": "0.3894 0.9930 0.7685; 0.2698 0.5195 0.7502; 0.8764 0.9169 0.7459; 0.7483 0.4778 0.7415; 0.1340 0.2301 0.7046; 0.2391 0.7764 0.6889; 0.6290 0.1648 0.6854; 0.7317 0.7356 0.6786; 0.3593 0.4832 0.6467; 0.8666 0.4191 0.6278; 0.2582 0.0247 0.6272; 0.7586 0.9817 0.6166; 0.1262 0.7334 0.5860; 0.2383 0.2773 0.5668; 0.6212 0.6623 0.5655; 0.7366 0.2339 0.5570; 0.3730 0.9810 0.5268; 0.2566 0.5316 0.5064; 0.8814 0.9061 0.5048; 0.7535 0.4843 0.4964; 0.1239 0.2335 0.4668; 0.6067 0.1395 0.4468; 0.2459 0.7801 0.4439; 0.7415 0.7311 0.4335; 0.8576 0.3766 0.3948; 0.3101 0.4869 0.3927; 0.2438 0.0378 0.3830; 0.7513 0.9859 0.3708; 0.6694 0.6258 0.3350; 0.1752 0.7536 0.3310; 0.2608 0.2650 0.3168; 0.7656 0.2574 0.3147; 0.9645 0.9438 0.2563", "H": "0.0312 0.9392 0.7646; 0.8775 0.0022 0.2315", "Hf": "0.4644 0.2545 0.7412; 0.5215 0.7430 0.7387; 0.0198 0.5109 0.6902; 0.9653 0.9949 0.6774; 0.4671 0.7557 0.6236; 0.5300 0.2508 0.6188; 0.0273 0.0101 0.5633; 0.9620 0.4975 0.5597; 0.4680 0.2571 0.5034; 0.5346 0.7533 0.4966; 0.0309 0.5177 0.4467; 0.9600 0.0067 0.4351; 0.4654 0.7692 0.3796; 0.5253 0.2480 0.3696; 0.0070 0.4863 0.3362; 0.0187 0.0285 0.3170"}}, "notes_on_the_results": {"doubts": ["The bare film that its change counts from is only metastable, 0.83 J/m² over one that has left the phase, in r²SCAN+rVV10.", "No barrier towards the lower film was calculated, so this one may only rest on a shoulder on the way there."]}, "run_times": ["a crystal's r²SCAN+rVV10 relaxation in VASP, with steps from PET-MAD, 7 runs (12 atoms): 264 to 651 s each on 8 vCPUs (AMD EPYC).", "a search of the faces with the learned potential PET-MAD, 5 runs (48 to 51 atoms): 308 to 427 s each on 16 vCPUs (AMD EPYC, Intel Xeon).", "a film's r²SCAN+rVV10 relaxation in VASP, with steps from PET-MAD, 14 runs (48 to 51 atoms): 505 to 2,552 s each on 16 vCPUs (AMD EPYC, Intel Xeon).", "relaxations with the learned potential PET-MAD, 3 runs (48 to 51 atoms): 45 to 110 s each on 8 vCPUs (AMD EPYC, Intel Xeon).", "a film's single points in VASP, in r²SCAN+rVV10, r²SCAN, PBEsol and the LDA, with Bader's charges by critic2, 2 runs (48 to 51 atoms): 551 to 871 s each on 16 vCPUs (AMD EPYC).", "a film's one-shot HSE06 single point in VASP, after one in r²SCAN+rVV10, 2 runs (48 to 51 atoms): 542 to 872 s each on 16 vCPUs (AMD EPYC).", "a film's HSE06 single point in VASP, after one in r²SCAN+rVV10, 2 runs (48 to 51 atoms): 4,421 to 5,118 s each on 32 vCPUs (AMD EPYC, Intel Xeon).", "a crystal's single points in VASP, in r²SCAN+rVV10, r²SCAN, PBEsol and the LDA, with Bader's charges by critic2, 3 runs (12 atoms): 138 to 257 s each on 8 vCPUs (AMD EPYC, Intel Xeon).", "a crystal's one-shot HSE06 single point in VASP, after one in r²SCAN+rVV10, 4 runs (12 atoms): 124 to 206 s each on 8 vCPUs (AMD EPYC, Intel Xeon).", "a crystal's HSE06 single point in VASP, after one in r²SCAN+rVV10, 4 runs (12 atoms): 583 to 711 s each on 32 vCPUs (AMD EPYC).", "a crystal's r²SCAN+rVV10 relaxation in VASP, with steps from PET-MAD, 3 runs (12 to 24 atoms): 415 to 482 s each on 16 vCPUs (AMD EPYC).", "a crystal's single points in VASP, in r²SCAN+rVV10, r²SCAN, PBEsol and the LDA, with Bader's charges by critic2 (12 atoms): 176 s on 16 vCPUs (AMD EPYC).", "a molecule's r²SCAN+rVV10 relaxation in VASP, and its single points in the other functionals (3 atoms): 457 s on 16 vCPUs (AMD EPYC)."]}